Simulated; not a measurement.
{"formula": "SiBr2Cl2", "space_group": "C2/c", "property": "band gap", "method": {"name": "HSE06, without phonons or spin–orbit coupling, but for the values that name the coupling", "program": "dft", "known_error": "In our tests on crystals of molecules or rare-gas atoms, HSE06's gap was 2 to 4.6 eV narrower than our G₀W₀'s and 3.8 narrower than one measured band gap, though 0.3 above one edge of absorption."}, "notes": ["Coordinates of k are in the reciprocal axes of the conventional cell."], "caution": "The crystal's structure or ground state is in some doubt; see the notes after the results.", "structure": {"cell": {"a": 11.553, "b": 5.479, "c": 10.792, "beta": 117.02}, "sites": [["Si", "4e", 0, 0.2215, 0.25], ["Br", "8f", 0.1236, 0.0079, 0.9271], ["Cl", "8f", 0.1135, 0.4354, 0.1963]], "relaxed_in": "r²SCAN+rVV10", "starting_structure": "a calculated one, made by putting other elements into a structure from the Materials Project or the Crystallography Open Database and relaxing it with the learned potential PET-OMat"}, "values": {"band_gap_eV": 5.79, "gap_type": "indirect", "valence_top_at": "zone-boundary point k = (0.5, 0.5, −0.5)", "conduction_bottom_at": "Γ", "least_direct_gap_eV": 5.93, "least_direct_gap_at": "Γ", "band_gap_with_spin_orbit_eV": 5.76}, "ground_state": {"method": "r²SCAN+rVV10", "program": "dft", "energy_above_hull_meV_per_atom": 9, "band_gap_eV": 5.02, "magnetic_order": "none"}, "notes_on_the_results": {"notes": ["The gap with spin–orbit coupling is HSE06's, less the 0.03 eV that the coupling takes from the gap in r²SCAN on this structure.", "The remaining notes are on the crystal's structure and ground state.", "The crystal's relaxation moved far from the starting structure."]}, "run_times": {"this_property": ["HSE06 single point with band energies (10 atoms, 25 k-points, bands at 7 k-points): 11 s on 16 vCPUs (Intel Xeon).", "r²SCAN single point, 2 runs (10 atoms): 5 s (30 k-points) and 8 s (128 k-points) on 4 vCPUs.", "r²SCAN single point with band energies, 2 runs (10 atoms, 30 k-points): 6 s (bands at 20 k-points) and 22 s (bands at 77 k-points) on 4 vCPUs.", "r²SCAN+SOC single point with band energies (10 atoms, 30 k-points, with a search for the band edges over many further k-points): 11 s on 16 vCPUs (Intel Xeon).", "Together these used 8.6 vCPU-minutes.", "Of these, the runs added for a study of the band edges with spin–orbit coupling (methods run: r²SCAN, r²SCAN+SOC) used 5.7 vCPU-minutes.", "A calculation may also rest on runs that weren't added for it."]}}